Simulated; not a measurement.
{"formula": "Cu8Au3", "space_group": "C2/m", "property": "relaxed structure and formation energy", "method": {"name": "r²SCAN", "program": "our DFT code", "known_error": "On alloys and other crystals with few anions or none in our tests, it missed measured formation enthalpies by 0.05 eV per atom and volumes by 1.5% on average. Its competing phases and elements may have used any of our builds. Put on one zero, their energies agreed within 0.13 meV per atom in nine of ten, but about one magnetic run in fifty ended in another state."}, "notes": ["A learned potential took the relaxation's first steps, and DFT finished it. No distortion of lower symmetry was looked for, except any that an order of spins or orbitals brings, so the crystal may be unstable against one.", "The values with spin–orbit coupling rest on a further run, with no atom moved. All the others leave it out. In our tests on six compounds, our DFT code and VASP differed by 0.01 eV per atom on average in the coupling's effect on the formation energy.", "The hull is built from a list of measured and predicted phases of these elements, in the same method. Most of those were relaxed by a learned potential and then loosely by DFT, which in a few left the potential's cell as it was.", "In our tests the cohesive energies of 22 transition metals missed by 0.4 eV per atom on average, and a compound carries its elements' errors in proportion.", "The states at the Fermi level are averaged over about 0.1 eV.", "A label such as Cu1 counts that element's sites, in the structure's order.", "The formation energy is relative to fcc Cu and fcc Au.", "Our list of phases has no other structure of this formula, so none was compared."], "values": {"formation_energy_eV_per_atom": -0.035, "energy_above_hull_meV_per_atom": 8, "cohesive_energy_eV_per_atom": 3.8, "band_gap_eV": 0.0, "states_at_fermi_level_per_eV_per_atom": 0.28, "unenhanced_sommerfeld_coefficient_mJ_per_K2_per_mol_of_atoms": 0.66, "density_g_per_cm3": 12.57, "volume_Å3_per_atom": 13.2, "magnetic_order": "none", "formation_energy_with_spin_orbit_eV_per_atom": -0.047, "band_gap_with_spin_orbit_eV": 0.0, "states_at_fermi_level_with_spin_orbit_per_eV_per_atom": 0.28, "dimensions_of_bonding": 3, "is_polar": false, "nearest_neighbours_Å": {"Cu–Au": 2.62, "Cu–Cu": 2.62}, "neighbours": {"Cu1": "4 Au (2 at 2.63, 1 at 2.64 and 1 at 2.65 Å) and 8 Cu at 2.63 to 2.68 Å [cuboctahedron]", "Cu2": "4 Au (1 at 2.62, 2 at 2.64 and 1 at 2.65 Å) and 8 Cu (5 at 2.64, 1 at 2.65 and 2 at 2.66 Å) [cuboctahedron]", "Cu3": "7 Cu at 2.62 to 2.71 Å and 5 Au (1 at 2.63, 2 at 2.69 and 2 at 2.70 Å) [cuboctahedron]", "Cu4": "4 Au (2 at 2.63 and 2 at 2.64 Å) and 8 Cu at 2.63 to 2.69 Å [cuboctahedron]", "Au1": "12 Cu (8 at 2.64 and 4 at 2.65 Å) [cuboctahedron]", "Au2": "11 Cu at 2.62 to 2.70 Å and 1 Au at 2.80 Å [cuboctahedron]"}, "lowest_mixture_of_other_formulas": [{"formula": "Cu3Au", "space_group": "Pm-3m", "share_of_atoms": 0.909, "formation_energy_eV_per_atom": -0.041, "structure_is_from": "the Materials Project"}, {"formula": "CuAu", "space_group": "P4/mmm", "share_of_atoms": 0.091, "formation_energy_eV_per_atom": -0.055, "structure_is_from": "the Materials Project"}], "energy_above_that_mixture_meV_per_atom": 8}, "structure": {"cell": {"a": 8.386, "b": 3.724, "c": 9.632, "beta": 105.18}, "sites": [["Cu", "4i", 0.1794, 0, 0.2714], ["Cu", "4i", 0.273, 0, 0.9104], ["Cu", "4i", 0.3608, 0, 0.5459], ["Cu", "4i", 0.4545, 0, 0.1798], ["Au", "2a", 0, 0, 0], ["Au", "4i", 0.0952, 0, 0.643]], "relaxed_in": "r²SCAN", "before_relaxation": {"source": "a calculated one from the Alexandria database", "space_group": "C2/m", "cell": {"a": 8.541, "b": 3.788, "c": 9.632, "beta": 104.4}, "sites": [["Cu", "4i", 0.1807, 0, 0.2715], ["Cu", "4i", 0.2744, 0, 0.911], ["Cu", "4i", 0.362, 0, 0.5467], ["Cu", "4i", 0.4551, 0, 0.1801], ["Au", "2a", 0, 0, 0], ["Au", "4i", 0.0952, 0, 0.6429]]}}, "notes_on_the_results": {"notes": ["The relaxed crystal is itself among the listed phases, one from Alexandria.", "No lower state came from starting with parallel spins."]}, "run_times": {"relaxation_and_ground_state": ["The learned potential PET-MAD, first guess at the structure, which DFT may not use (11 atoms): 13 s on 4 vCPUs (AMD EPYC).", "Our DFT code, r²SCAN single point, 2 runs (11 atoms): 16 s (240 k-points, light settings) and 18 s (72 k-points, spin-polarised) on 4 vCPUs (AMD EPYC).", "Our DFT code, r²SCAN single point, 3 runs (11 atoms): from 12 s (240 k-points, spin-polarised, light settings) to 15 s (735 k-points) on 16 vCPUs (AMD EPYC), summing to 40 s.", "Our DFT code, r²SCAN relaxation, 2 runs (11 atoms, 5 steps): 15 s (288 k-points) and 32 s (735 k-points) on 16 vCPUs (AMD EPYC).", "Our DFT code, r²SCAN single point with band energies (11 atoms, 405 k-points, bands at 432 k-points): 23 s on 16 vCPUs (AMD EPYC).", "Our DFT code, r²SCAN single point with density of states (11 atoms, 144 k-points, 1,152-point k-mesh for the density of states): 17 s on 16 vCPUs (AMD EPYC).", "Our DFT code, r²SCAN+SOC single point with density of states (11 atoms, 144 k-points, 1,152-point k-mesh for the density of states): 67 s on 16 vCPUs (AMD EPYC).", "Together these used 55 vCPU-minutes."]}}